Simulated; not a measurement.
{"formula": "CdSiAsP", "space_group": "Cc", "property": "point defect", "of": {"defect": "C on As's site"}, "method": {"name": "DD-RSH-CAM supercell at one k-point, with the atoms held where r²SCAN left them after a search in PBEsol, and corrected for its size", "program": "VASP 6.6.1, with our DFT code for the band gap and the permittivities, and pydefect 0.10.1 for the correction", "known_error": "Four deep acceptors' levels were 0.4 to 1.2 eV deeper than measured."}, "notes": ["Charges from +1 to −1 were calculated, in a supercell of 48 atoms whose images lie 10.6 Å apart. There, at one mean-value k-point, away from Γ, VASP relaxed ten defect structures with PBEsol, and then, with r²SCAN, the best at each charge that the defect held. A relaxation stops, often at its first step in the second functional, once it is predicted to gain under 4 meV more in the first or 8 meV in the second, and that gain is counted. One that runs out of steps may have up to 50 meV left. The size correction (after Kumagai and Oba) uses a static permittivity of 12.5 to 13.2 by axis.", "Only the nearest neighbours are listed, so longer bonds may be left out.", "A shallow level's depth isn't the hybrid's own, since the model takes its mass and permittivity from the study in r²SCAN.", "The remaining notes are on the crystal's structure and ground state.", "The gap in r²SCAN is typically 20 to 30% too narrow, by our tests."], "caution": "Some of these results are doubtful; see the notes after them.", "structure": {"cell": {"a": 8.217, "b": 8.213, "c": 6.694, "beta": 127.05}, "sites": [["Cd", "4a", 0, 0.1332, 0], ["Si", "4a", 0.0128, 0.38, 0.5], ["As", "4a", 0.1545, 0.1443, 0.7493], ["P", "4a", 0.1121, 0.3991, 0.251]], "relaxed_in": "r²SCAN", "starting_structure": "a calculated one from the Open Quantum Materials Database"}, "values": {"host_band_gap_eV": 1.84, "stable_charges": [0, -1], "transition_levels": [{"charges": "0/-1", "above_valence_band_eV": 0.02, "below_conduction_band_eV": 1.81, "kind": "shallow acceptor"}]}, "ground_state": {"method": "r²SCAN", "program": "our DFT code", "energy_above_hull_meV_per_atom": 3, "magnetic_order": "none"}, "notes_on_the_results": {"notes": ["VASP then ran DD-RSH-CAM on two of the defect's structures and on the perfect cell, with the atoms held. Those are the states that were stable in r²SCAN or might become so, and the hybrid hasn't tested any other charge. The valence-band top is the perfect cell's highest level, moved by r²SCAN's step from its k-point to the true top, and the gap of 1.8 eV is DD-RSH-CAM's by our DFT code. DD-RSH-CAM's share of exact exchange falls from 100% at short range to 10% at long range, which is the inverse of the crystal's electronic permittivity, and is half way between at 0.4 Å.", "As the Fermi level rises through the gap, the defect's charge goes from 0 to −1. (0/−1) is shallow: no deeper state of its hole was found, and a hydrogen-like model with a calculated band mass of 0.3 free-electron masses binds it by roughly 0.024 eV. No positive state was found to be stable in the gap.", "Counting from the valence-band top, the study from r²SCAN's energies, in HSE06's gap of 1.8 eV, has (0/−1) shallow, about 0.024 eV from the valence-band top by a hydrogen-like model.", "At a charge of −1, it has 2 Si at 1.86 Å and 2 Cd at 2.33 Å, where As had 2 Si at 2.36 Å and 2 Cd at 2.65 Å.", "In DD-RSH-CAM some of the charge is in a band at a charge of 0, so that state is left out.", "These further numbers aren't settled. A state at a charge of 0 isn't counted, since some of the charge is in a band. If it is counted, then by DD-RSH-CAM's own states, at 0 and −1, (0/−1) lies 0.02 eV inside the valence band. The energy of so spread a hole depends on the cell. At its one k-point, the perfect crystal's highest filled level lies 0.46 eV below the valence-band top, and the hole gains up to 0.18 eV by exchange with itself."]}, "run_times": {"this_property": ["Our DFT code, r²SCAN DFPT permittivity and Born charges with their ground state (8 atoms, 128 k-points, further k-points of its own for the field's response): 58 s on 16 vCPUs (AMD EPYC).", "Our DFT code, RPA@r²SCAN dielectric matrix at one q-point with its ground state (8 atoms, 4 k-points, 752 empty bands, 150 eV screening cutoff): 20 s on 16 vCPUs (AMD EPYC).", "Our DFT code, DD-RSH-CAM single point (8 atoms, 80 k-points): 1.7 min on 16 vCPUs (AMD EPYC).", "Our DFT code, DD-RSH-CAM's screened stand-in single point with band energies (8 atoms, 80 k-points, bands at 4 k-points): 1.7 min on 16 vCPUs (AMD EPYC).", "Our DFT code, r²SCAN single point (8 atoms, 60 k-points): 10 s on 4 vCPUs (AMD EPYC).", "Our DFT code, HSE06 single point with band energies (8 atoms, 80 k-points, bands at 4 k-points): 86 s on 16 vCPUs (AMD EPYC).", "Our DFT code, r²SCAN single point with band energies (8 atoms, 5×5×5 k-mesh, bands at 4 k-points): 13 s on 4 vCPUs (AMD EPYC).", "Our DFT code, r²SCAN DFPT Γ-point phonons, permittivity and Born charges with their ground state (8 atoms, 128 k-points, further k-points of its own for the field's response): 90 s on 16 vCPUs (AMD EPYC).", "pydefect, finite-size charge corrections, 10 runs: 2 s each on 4 vCPUs (AMD EPYC), summing to 20 s.", "Its runs, timed or not, include those on the perfect crystal, and the semilocal search for the defect's structures."]}}